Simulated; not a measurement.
{"formula": "Sr3Zn2Si3", "space_group": "Cmcm", "property": "optical response and colour of a metal", "method": {"name": "r²SCAN", "program": "dft", "known_error": "In our tests on 21 metals, its reflectance near 633 nm missed the measured one by 4 percentage points in the median, but by 19 to 28 in copper, TiN and AuAl₂, and in an earlier test by 38 in VN."}, "notes": ["The spectrum is that of independent particles, without local fields or spin–orbit coupling. The free electrons' damping isn't calculated, but taken as 0.1 eV. The transitions between bands are smeared by 0.1 eV, and their lifetimes, which would smooth peaks and dips, are left out.", "A reflectance is a flat surface's at normal incidence, and the colour is that of its mirror reflection in daylight. They and ε are means over polarisations. The film is free-standing and has that mean ε, and the sunlight is AM1.5G. The sphere is far smaller than the wavelength, and a value for a range is a mean over photon energy. The dip is the lowest clear local minimum from 390 to 750 nm, and its place is only rough.", "The lowest plasmon is taken as the first energy at which ε₁ rises through zero with an ε₂ under 2, or under 5 if that zero is sharp. The strongest peak of energy loss can lie far higher. Over 8 eV ε₁ often grazes zero, so the plasmon can be many eV wide, and another zero could have counted. Its energy hasn't been tested against measurement."], "values": {"unscreened_plasma_energy_of_free_electrons_eV": 2.19, "least_unscreened_plasma_energy_over_polarisations_eV": 1.43, "polarisation_of_plasmon_and_onset": "along a", "lowest_plasmon_eV": 12.15, "interband_onset_eV": null, "reflectance_percent": {"450 nm": 44, "550 nm": 44, "633 nm": 42, "650 nm": 42}, "permittivity_at_633_nm": {"ε1": 6.7, "ε2": 14}, "dip_in_reflectance": {"wavelength_nm": 720, "reflectance_percent": 41}, "interband_ε2": {"0.5 eV": 14, "0.75 eV": 17, "1 eV": 16, "1.25 eV": 12, "1.5 eV": 13, "2 eV": 13, "3 eV": 10, "5 eV": 6.7}, "colour_CIELAB": {"L*": 72, "a*": -4, "b*": 0, "C*": 4}, "sunlight_absorbed_by_an_opaque_piece_percent": 56, "daylight_through_a_10_nm_film_percent": 30, "width_of_hyperbolic_range_eV": 0.1, "absorption_of_a_small_sphere_in_water_um2_per_um3": {"400 to 700 nm": 16, "700 to 1350 nm": 6.6}, "mean_interband_ε2_from_800_to_2500_nm": 15}, "structure": {"cell": {"a": 4.329, "b": 11.585, "c": 15.861}, "sites": [["Sr", "4c", 0, 0.0449, 0.25], ["Sr", "8f", 0, 0.3451, 0.0972], ["Zn", "8f", 0, 0.3681, 0.617], ["Si", "4c", 0, 0.7552, 0.25], ["Si", "8f", 0, 0.0702, 0.0543]], "relaxed_in": "r²SCAN", "starting_structure": "a calculated one from the Alexandria database"}, "ground_state": {"method": "r²SCAN", "program": "dft", "energy_above_hull_meV_per_atom": 81, "magnetic_order": "none"}, "notes_on_the_results": {"notes": ["The free electrons' plasma energy is 2.19 eV (3.0 along a, 1.4 along b and 1.8 along c). The plasmon is given for light polarised along a, where the crystal conducts best. That polarisation's ε₁ first rises through zero at 1.29 eV, but with an ε₂ of 9.4 that is too damped to count as a plasmon. The lowest zero that is sharp, or has little loss, is the plasmon at 12.15 eV.", "Up to 8 eV, the mean ε₂ of the transitions between bands has local peaks of 17 at 0.7 eV and 16 at 2.4 eV. For light polarised along a, the ε₂ of the transitions between bands is already over 1 at 0.3 eV, the lowest energy that is looked at, so no onset is given. A clear window, in which it stays under 1 just above the plasmon, is looked for only where the plasmon lies under 5 eV.", "At 633 nm, by axis, ε is 7.7 + 9.8i along a, 8.6 + 12i along b and 3.8 + 20i along c. Depending on the polarisation, it reflects 36% along a, 39% along b and 50% along c, a contrast of 15 points by the unrounded values.", "The absorption of a small sphere of it in water has no strong, clear peak between 0.5 and 5 eV, but rises to 75 μm² per μm³ by 5 eV. The sphere's plasmon needs ε₁ near −3.5 and a small ε₂.", "From 0.36 eV to 0.46 eV the crystal is hyperbolic: ε₁ is negative for one polarisation and positive for another, and in both larger in size than ε₂. The loss matters least at 0.40 eV, where ε is −41 + 27i along a, 20 + 17i along b and −0.78 + 13i along c. Its lower end is set by the positive ε₁, and just beyond it ε is 16 + 16i along b. Its upper end is set by the negative ε₁, and just beyond it ε is −21 + 22i along a."]}, "run_times": {"this_property": ["r²SCAN single point with independent-particle optics (16 atoms, 160 k-points, 40-point k-mesh for the optics, 208 bands, k·p interpolation between the k-points): 53 s on 16 vCPUs (AMD EPYC)."]}}